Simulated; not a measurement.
{"formula": "Sr2ZnNbO6", "space_group": "P2_1/c", "property": "band gap", "method": {"name": "HSE06, without phonons or spin–orbit coupling", "program": "dft", "known_error": "In our tests HSE06 and r²SCAN disagreed on which magnets are half-metals, as on Co₂MnSi and Co₂FeSi, and we have no test of one spin's gap against measurement."}, "notes": ["HSE06 exaggerates a metal's splitting of the spins, and can make a half-metal of one that really has no such gap, or no moments.", "The calculation keeps the crystal's symmetry, so it could miss a gap that needs orbitals or charges to order, or atoms to pair.", "The remaining notes are on the crystal's structure and ground state.", "r²SCAN can give a metal moments that are too large, or that the real one lacks, and can choose the wrong order."], "caution": "The crystal's structure or ground state is in some doubt; see the notes after the results.", "values": {"band_gap_eV": 0.0, "gap_of_one_spin_eV": 5.48, "sizes_of_the_largest_moments_within_atomic_spheres_μB": {"O": 0.16, "Zn": 0.12}}, "structure": {"cell": {"a": 5.644, "b": 5.613, "c": 9.745, "beta": 125.4}, "sites": [["Sr", "4e", 0.247, 0.0139, 0.7494], ["Zn", "2a", 0, 0, 0], ["Nb", "2d", 0.5, 0, 0.5], ["O", "4e", 0.209, 0.2265, 0.4743], ["O", "4e", 0.2484, 0.7336, 0.474], ["O", "4e", 0.3038, 0.0049, 0.254]], "relaxed_in": "r²SCAN", "starting_structure": "a calculated one from the Alexandria database"}, "ground_state": {"method": "r²SCAN", "program": "dft", "energy_above_hull_meV_per_atom": 69, "band_gap_eV": 0.0, "magnetic_order": "ferromagnetic"}, "notes_on_the_results": {"notes": ["It is a half-metal in HSE06: the majority spin has a gap of 5.48 eV, with the Fermi level about 0.5 eV above the gap's lower edge.", "In r²SCAN it is a half-metal too.", "The remaining notes are on the crystal's structure and ground state.", "The crystal's carriers and moments are those of holes in its anions' p bands. A functional without exact exchange spreads such holes too far, and so can a hybrid on the same symmetric structure. A real crystal would probably trap them, on single anions or in bonds between two, and not be a magnetic metal."]}, "run_times": {"this_property": ["HSE06 single point with band energies (20 atoms, 75 k-points, bands at 14 k-points, spin-polarised): 92 s on 16 vCPUs (AMD EPYC).", "PBEsol+U single point (20 atoms, 12 k-points, spin-polarised): 8 s on 4 vCPUs (AMD EPYC).", "HSE06 single point (20 atoms, 75 k-points, spin-polarised): 83 s on 16 vCPUs (AMD EPYC).", "Together these used 47 vCPU-minutes."]}}